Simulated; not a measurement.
{"property": "adsorption energy", "adsorbate": "C2H5", "adsorbate_name": "ethyl radical", "adsorbate_formula": "C2H5", "surface": "bare Cu(111)", "series": ["Adsorption of C2H5 on the metals, nitrides and oxides that meet in selective deposition, changing the surface"], "definition": "The energy of the slab with one adsorbate, less those of the relaxed clean slab and the free adsorbate, so that a negative one means binding. It has no zero-point, thermal or spin–orbit term.", "method": "Plane-wave PAW DFT, with a dipole correction and Gaussian smearing of 0.2 eV, extrapolated to none. r²SCAN+rVV10 relaxed the slabs at a cutoff of 570 eV with a shifted 2×2 mesh, and their energies are single points with a shifted 4×4 mesh. rev-vdW-DF2, vdW-DF2 and RPBE each relaxed the lowest structure and its references again, with no search of its own (so a looser form may be lower in it) and with the slab scaled to its own lattice, at 510 eV (570 for vdW-DF2). The free adsorbate is in a box, at Γ with 0.01 eV of smearing. The DFT code's cutoffs are the middle of a smooth edge, and its single points have its search for lower electronic states. The slab's runs have no spin, and that with the adsorbate was tested for a magnetic state.", "slab": "The slab was cut from the bulk crystal, with 4 atomic layers. The lowest 2 are held at the bulk's places. Its cell has 64 Cu, and one adsorbate on one side, which is 1.14 per nm².", "search": "The learned potential PET-MAD with D3 and another learned potential proposed poses from 240 starts and 48 further moves. DFT took a few steps in 6 trials, and went on to relax 4. The search was for the whole molecule, and didn't look for its reactions, whose products may lie much lower. Starts were put in contact, so a barrier may lie between the gas and a structure here.", "known_errors": "Against 21 measured energies of atoms, CH₃, CO and NO on late transition metals, most at a higher coverage than ours, r²SCAN+rVV10 failed our check. It missed them by 0.55 eV on average (23% of their mean), always binding too strongly, and changes between like cases by 0.14 eV (38%). The other methods' errors in the energies were 20% in rev-vdW-DF2, 8% in vdW-DF2 and 8% in RPBE. For CO and NO alone r²SCAN+rVV10's error was 51%, and it put CO on another site on 4 of 5 metals where it is measured on top. Against the RPA on its own structures, on Cu, Ru, Mo and TiN, r²SCAN+rVV10 bound molecules more strongly by 0.42 eV on average (44%, in 38 cases), and atoms and radicals by 0.45 eV (12%, in 17). rev-vdW-DF2 did so by 21% and 13%. In 70 random cases, two searches that were at least as thorough as this one differed by over 0.05 eV in five (by up to 1.2 eV, or about 50%), and in a sixth only one of them found a minimum with the molecule whole. So a lower structure is missed in a few per cent or more. In 25 cases, 1.3 to 2 times the area moved the energy by 0.02 eV on average (1%), and 0.19 at most. On ten metallic faces two more held layers moved CO's and O's energies by 0.06 eV on average (2%), and by 0.13 at most.", "adsorption_energy_eV": {"r²SCAN+rVV10": -1.39, "rev-vdW-DF2": -1.33, "vdW-DF2": -0.98, "RPBE": -0.73}, "agreement": "The 4 functionals agree on the sign. They span 0.66 eV, or 47% of r²SCAN+rVV10's value.", "in_r²SCAN+rVV10": {"geometry": {"about": "A bond here is a distance within 0.4 Å of the sum of two covalent radii, or 0.3 Å with H.", "binding": "1 of its C is bonded to 3 Cu of the surface, in a hollow with no atom of the next layer beneath it.", "bonds_to_the_surface": {"adsorbate C (which had bonds to 1 C and 2 H) to surface Cu": {"ang": [2.19, 2.26, 2.29], "bond_index_ICOBI": [0.23, 0.16, 0.15]}}, "height_of_its_lowest_C_over_the_outermost_Cu_ang": 1.79, "its_most_changed_bonds_free_and_adsorbed_ang": {"C–C": [[1.48, 1.537]], "C–H": [[1.081, 1.108], [1.081, 1.107], [1.1, 1.093], [1.091, 1.096]]}, "angles_free_and_adsorbed_deg": {"at its bonded C": [[117.7, 120.9, 120.9], [103.1, 107.7, 107.8]]}, "largest_move_in_the_slab_but_for_H_ang": {"Cu": 0.09}, "shortest_distance_to_its_periodic_images_ang": 7.07}, "parts_of_the_energy_eV": {"straining_the_slab": 0.06, "straining_the_adsorbate": 0.53, "joining_the_two_in_those_shapes": -1.98}, "rVV10's_term_within_the_whole_eV": -0.27, "bader_charges_e": {"net_on_the_adsorbate's_atoms": -0.33, "at_its_closest_bonds_before_and_after": {"adsorbate C (which had bonds to 1 C and 2 H)": [-0.07, -0.34], "surface Cu": [-0.03, 0.14]}}, "dipole_of_the_free_adsorbate_debye": 0.32, "work_function_clean_and_covered_eV": [4.93, 4.39], "d_band_centre_of_the_clean_site_from_the_fermi_level_eV": {"Cu": -2.61}, "moments_muB": {"free_adsorbate": 1.0, "clean_slab": 0.0, "slab_with_the_adsorbate": 0.0, "of_which_on_the_adsorbate_by_hirshfeld": 0.0}, "other_relaxed_structures": [{"binding": "1 of its C is bonded to 2 Cu of the surface.", "closest_bonds": ["adsorbate C (which had bonds to 1 C and 2 H) to surface Cu, 2.12 Å", "adsorbate C (which had bonds to 1 C and 2 H) to surface Cu, 2.23 Å"], "energy_from_the_same_zero_eV": -1.37}], "structure": {"about": "In Å, from the slab's nearest atom, with z along the outward normal.", "cell_ang": [[10.07, 0.0, 0.0], [-5.035, 8.721, 0.0], [0.0, 0.0, 27.0]], "adsorbate": ["C 1.08 2.05 2.69", "C 0.03 1.45 1.73", "H 0.77 1.90 3.73", "H 1.22 3.12 2.53", "H 2.06 1.57 2.56", "H -0.95 1.89 2.00", "H -0.10 0.38 1.99"], "nearest_atoms_of_the_slab": ["Cu 0.00 0.00 0.00", "Cu -1.28 2.20 0.00", "Cu 1.20 2.16 0.02", "Cu 2.53 -0.02 -0.09", "Cu 2.50 4.36 -0.07", "Cu -0.02 4.39 -0.09", "Cu 3.76 2.18 -0.07", "Cu -2.56 -0.02 -0.09", "Cu -1.28 -2.19 -0.07", "Cu -3.80 2.18 -0.06", "Cu 1.25 -2.19 -0.06", "Cu -2.54 4.37 -0.06"]}}, "as_the_other_functionals_relaxed_it": {"rev-vdW-DF2": {"lattice_longer_by_percent": 1.3, "bond_from_its_C_to_Cu_ang": 2.15}, "vdW-DF2": {"lattice_longer_by_percent": 5.4, "binding": "1 of its C is bonded to 1 Cu of the surface.", "bond_from_its_C_to_Cu_ang": 2.06}, "RPBE": {"lattice_longer_by_percent": 3.2, "binding": "1 of its C is bonded to 1 Cu of the surface.", "bond_from_its_C_to_Cu_ang": 2.05}}, "orbital_levels_from_the_vacuum_eV": {"about": "An empty level within 1.2 eV of the vacuum is left out.", "r²SCAN+rVV10": {"free_adsorbate": {"highest_filled": -4.99, "lowest_empty": -1.57}}}, "runs_below": "They are those on the slab with its adsorbate, and any that ran out of memory. The references' had like inputs, and are left out with their warnings. The first steps were stopped after six on purpose, which the DFT code can call a failure.", "run_times": ["relaxations with a learned potential, and not DFT (71 atoms): 28 s on one shared H100.", "search for poses with the learned potential PET-MAD-S 1.6.0 and D3 (71 atoms): 1,192 s on 16 vCPUs (AMD EPYC).", "r²SCAN+rVV10 first steps from several poses in the DFT code, 2 runs (71 atoms): 646 to 1,222 s each on 8 vCPUs (AMD EPYC).", "r²SCAN+rVV10 relaxation, 4 runs (71 atoms): 115 to 1,752 s each on 8 vCPUs (AMD EPYC).", "r²SCAN+rVV10 single point (71 atoms): 795 s on 32 vCPUs (AMD EPYC).", "r²SCAN+rVV10 single point (71 atoms): 306 s on 16 vCPUs (AMD EPYC).", "rev-vdW-DF2 relaxation (71 atoms): 234 s on 8 vCPUs (AMD EPYC).", "rev-vdW-DF2 single point (71 atoms): 89 s on 16 vCPUs (AMD EPYC).", "vdW-DF2 relaxation (71 atoms): 630 s on 8 vCPUs (AMD EPYC).", "vdW-DF2 single point (71 atoms): 74 s on 16 vCPUs (AMD EPYC).", "RPBE relaxation (71 atoms): 329 s on 8 vCPUs (AMD EPYC).", "RPBE single point (71 atoms): 94 s on 16 vCPUs (AMD EPYC)."]}